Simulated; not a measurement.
{"formula": "Ba2InAsO", "space_group": "P2_1/m", "property": "effective masses", "method": {"name": "r²SCAN+rVV10 without spin–orbit coupling or phonons, as the bare bands' conductivity masses, averaged over each edge's carriers at 300 K", "program": "The DFT code and BoltzTraP2 26.3.1", "known_error": "In our tests against HSE06 with spin–orbit coupling, r²SCAN's mean masses were 8% off for the electrons of 12 semiconductors and 13% off for the holes of nine, which were mostly too light."}, "notes": ["A carrier's mass is the harmonic mean over directions.", "The distance to the next band is the least at one k-point, among the states within 0.1 eV of the edge.", "Coordinates of k are in the reciprocal axes of the conventional cell.", "The remaining notes are on the crystal's structure and ground state.", "The gap of an oxide of Zn, Cd, In or tetravalent Sn in r²SCAN+rVV10 is often half the real one."], "values": {"electron_mass_mₑ": 0.36, "electron_masses_by_direction_mₑ": {"along b": 0.17, "at 7° from a": 0.62, "at 7° from the normal to the ab plane": 1.2}, "electron_density_of_states_mass_mₑ": 0.48, "effective_density_of_conduction_states_at_300_K_per_cm3": 8.2e+18, "conduction_bottom_at": "zone-boundary point k = (0.5, 0, 0)", "distance_to_the_next_conduction_band_eV": 0.3, "hole_mass_mₑ": 1.6, "hole_masses_by_direction_mₑ": {"at 6° from [101]": 1.1, "along b": 1.5, "at 21° from a": 3.3}, "hole_density_of_states_mass_mₑ": 3.2, "effective_density_of_valence_states_at_300_K_per_cm3": 1.4e+20, "valence_top_at": "near k = (0.46, 0.1, −0.49)", "distance_to_the_next_valence_band_eV": 0.4}, "structure": {"cell": {"a": 6.993, "b": 4.378, "c": 9.621, "beta": 103.62}, "sites": [["Ba", "2e", 0.2108, 0.25, 0.4734], ["Ba", "2e", 0.2253, 0.25, 0.8832], ["In", "2e", 0.7291, 0.25, 0.8179], ["As", "2e", 0.5257, 0.25, 0.2682], ["O", "2e", 0.9296, 0.25, 0.6622]], "relaxed_in": "r²SCAN+rVV10", "starting_structure": "a calculated one from the Alexandria database"}, "ground_state": {"method": "r²SCAN+rVV10", "program": "dft", "energy_above_hull_meV_per_atom": 71, "magnetic_order": "none"}, "run_times": {"this_property": ["r²SCAN+rVV10 single point with band energies, 6 runs (10 atoms, 80 k-points): from 8 s (bands at 56 k-points) to 16 s (bands at 320 k-points) on 16 vCPUs, summing to 84 s.", "r²SCAN+rVV10 single point with band energies (10 atoms, 80 k-points, bands at 1 k-point): 10 s on 4 vCPUs (AMD EPYC).", "BoltzTraP2, band interpolation and Boltzmann transport (10 atoms, 4 bands, 728 irreducible k-points): 29 s on 4 vCPUs (AMD EPYC).", "Together these used 25 vCPU-minutes."]}}